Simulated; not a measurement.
{"formula": "BaFeSi4O10", "space_group": "P4/ncc", "property": "relaxed structure and ground state", "method": {"name": "BEEF-vdW", "program": "VASP 6.6.1", "in_general": "The crystal is relaxed with density functional theory in VASP, a plane-wave PAW code, using BEEF-vdW, a nonlocal van der Waals functional that was trained on molecules, solids and surfaces, with spin. DFT starts from a learned potential's guess (PET-MAD or PET-OMat) where that lies near the starting structure, and from the starting structure too where the guess goes far. A few collinear magnetic orders are tried wherever a moment survives, and the relaxation keeps the starting symmetry unless such an order lowers it. All this is at 0 K, for perfectly ordered crystals, without zero-point energy, spin–orbit coupling or a Hubbard U. VASP gives the energies, forces and stresses, and our own optimiser moves the atoms and the cell, with the stress corrected for the finite cutoff."}, "caution": "Some of these results are doubtful; see the notes after them.", "structure": {"origin_choice": 2, "cell": {"a": 7.603, "c": 16.488}, "sites": [["Ba", "4b", 0.75, 0.25, 0], ["Fe", "4c", 0.25, 0.25, 0.0937], ["Si", "16g", 0.0163, 0.0679, 0.3444], ["O", "8f", 0.5307, 0.4693, 0.25], ["O", "16g", 0.0031, 0.219, 0.862], ["O", "16g", 0.022, 0.1151, 0.092]], "relaxed_in": "BEEF-vdW", "starting_structure": "a measured one from the Crystallography Open Database", "before_relaxation": {"space_group": "P4/ncc", "origin_choice": 2, "cell": {"a": 7.516, "c": 16.077}, "sites": [["Ba", "4b", 0.75, 0.25, 0], ["Fe", "4c", 0.25, 0.25, 0.092], ["Si", "16g", 0.0191, 0.0646, 0.3452], ["O", "8f", 0.5258, 0.4742, 0.25], ["O", "16g", 0.0025, 0.2223, 0.8623], ["O", "16g", 0.0254, 0.1085, 0.09]]}}, "values": {"volume_Å3_per_atom": 14.89, "density_g_per_cm3": 3.24, "formation_energy_eV_per_atom": -2.653, "band_gap_eV": 1.39, "least_direct_gap_eV": 1.41, "magnetic_order": "ferromagnetic", "net_spin_moment_μB_per_formula_unit": 4.0, "largest_atomic_spin_moment_μB": 3.38}, "measured": ["Measured at an unlisted temperature: a = 7.516 Å and c = 16.077 Å (Hazen and Burnham, American Mineralogist 59, 1166, 1974; COD 9000418). The relaxed volume is 4.9% larger. In the measured cell, the relaxed fractional coordinates put every atom within 0.07 Å of its measured place."], "notes_on_the_results": {"notes": ["Relaxed BaFeSi₄O₁₀: space group P4/ncc, 64 atoms in the primitive cell, 14.89 Å³ per atom, 3.24 g/cm³", "Neighbours: Ba has 8 O (4 at 2.76 and 4 at 2.99 Å) [4 more O at 3.61 Å]. Fe has 4 O at 2.01 Å [FeO₄ square]. Si has 4 O at 1.60 to 1.65 Å [SiO₄ tetrahedron, angles 105 to 115°]. O1 has 2 Si at 1.62 Å (176° apart). O2 has 2 Si at 1.64 and 1.65 Å (151° apart) and 1 Ba at 2.99 Å. O3 has 1 Si at 1.60 Å, 1 Fe at 2.01 Å (Si–O–Fe 132°) and 1 Ba at 2.76 Å. The shortest Si–Si distance is 3.19 Å, Fe–Si 3.31 Å and Ba–Si 3.55 Å.", "Formation energy: −2.653 eV per atom, from bcc Ba (space group Im-3m), ferromagnetic bcc Fe (space group Im-3m), Si (space group Fd-3m) and O₂ molecules.", "Magnetism: undecided, since a doubled cell would be over our limit of 80 atoms, and so no order that alternates from cell to cell was tried. The results here are for the lowest order that was found without doubling the cell, which is ferromagnetic, with a net moment of 4.00 μB per formula unit (μ₀M = 0.196 T). There too, the lowest states are too close to rank with confidence. The moments within atomic spheres, whose radii are about 0.4 of each atom's shortest bond and so grow with it, are Fe 3.38, O3 0.06 μB.", "No state is clearly lower than this one, of those found from five collinear starts. On the structure relaxed from parallel spins, rougher runs with fewer k-points give the states these energies in meV per Fe, by the share of Fe–Fe pairs that are opposed: none at 6.20 Å and all at 7.45 Å, −0.1; parallel, 0; all at 6.20 Å and all at 7.45 Å, +0.2; all at 6.20 Å and none at 7.45 Å, +0.2. With the full k-points, and relaxed only where that promised a gain, the best other state lies 0.1 meV per Fe lower. That is within these runs' error, and here parallel spins are shown. The list leaves out the state without moments, which lies at +2259.", "Band gap (BEEF-vdW): 1.39 eV, indirect, from Γ to X. Both edges belong to the minority spin. The least direct gap within one spin is 1.41 eV, at Γ."]}, "run_times": {"this_calculation": ["The learned potential PET-OMat, first guess at the structure, which DFT may not use (64 atoms): 10 s on 4 vCPUs (AMD EPYC).", "VASP, BEEF-vdW single point, 8 runs (64 atoms): from 5.0 min (8 k-points, spin-polarised, light settings) to 50 min (32 k-points, spin-polarised) on 32 vCPUs, summing to 1.8 h.", "The learned potential PET-OMat, finite-difference Hessian to precondition DFT's relaxation (64 atoms): 21 s on 4 vCPUs (AMD EPYC).", "VASP, BEEF-vdW relaxation (64 atoms, 8 k-points, spin-polarised, 5 steps): 34 min on 32 vCPUs (AMD EPYC).", "VASP, BEEF-vdW single point with band energies (64 atoms, 32 k-points, bands at 30 k-points, spin-polarised): 78 min on 32 vCPUs (AMD EPYC).", "Together these used 119 vCPU-hours."]}}